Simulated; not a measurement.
{"series": "the passivants of one O vacancy (at O99, a vacancy of O) in a stack of HfO₂/SiO₂ on Si(001) (model 2), by the passivant", "what_changes": "the passivant", "about": "These values are gathered from the members' own records, and the series may have further members that aren't given here. A pair of members is compared in the methods that have both. The methods disagree on it if two put it in opposite orders, each by more than any stated margin, and it's otherwise too close to tell if one is within that margin. Signs are counted likewise. A percentage is null where the mean size is within the margin. Agreement between methods doesn't show that they're right.", "quantities": [{"quantity": "the binding energy against the free atoms or radicals, in eV, with the Fermi level at mid-gap in Si", "methods_and_checks": ["Plane-wave PAW DFT, with waves that fade out about a cutoff of 510 eV and end at 561, the one k-point (¼, ¼, ¼) and 0.01 eV of Gaussian smearing. The meta-GGA r²SCAN and the screened hybrid HSE06 each relaxed all the atoms, at a fixed lattice. The learned potential PET-MAD proposed the forms. Each defect is in its lowest held charge, and a group such as OH is whole unless a note says otherwise. A layer's band edges are calculated apart, in the same functional on a k-mesh, and lined up by the potential at its inner atoms. They are the bulk material's, and lack a thin layer's confinement, though a monolayer's are those of the lone sheet. A crystal's have r²SCAN's shift from spin–orbit coupling, which nothing else has, and a glass's lie in the tails of its bands. Against 10 measured activation energies of H₂'s reaction with dangling bonds and of the H's loss, with zero-point terms, HSE06 was 0.35 eV off on average (16% of their size). That missed our marks, but beat predicting no change between like cases. The others' mean misses were: HISS 0.36 eV (17%), r²SCAN 0.39 eV (18%). At the Si and Ge of a channel, its barriers counted from H₂ in the gas were on average 0.33 eV too low (21%), and its energies to free an H atom 0.48 eV too high (18%). Some of the measured barriers count from H₂ dissolved in the oxide, which could move that first error by 0.1 eV (6%) either way. Those are all in Si, SiGe, SiC or SiO₂, and no other material's, passivant's or step's energy was checked. r²SCAN's anharmonic X–H stretches were on average 2.6% from 12 measured ones, some of them on free surfaces. That failed our check, as it did no better between like cases than predicting no change. Against 10 measured levels of dangling bonds at Si and SiC under SiO₂, HSE06 was 0.58 eV off on average (28% of the gap). That failed our check, as it did no better between like cases than predicting no change. On Si its +1/0 levels were on average 0.31 eV too low (28%), and its 0/−1 levels 0.13 eV too high (12%). On SiC those of a C adatom over a second-layer C, which may not be the measured centre, were 2.01 eV too high (62%). Against 46 measured levels of main-group defects in bulk crystals, placed in the middle of such stacks' channels, HSE06 gave a value for 43, and was 0.13 eV off on average (7% of the gap). That missed our marks, but beat predicting no change between like cases. Against 24 measured levels of transition metals placed likewise, HSE06 was 0.18 eV off on average (13% of the gap). That passed our check. Against 9 measured levels in insulators, which are less surely assigned, HSE06 gave a value for 7, and was 0.54 eV off on average (8% of the insulator's calculated gap), mostly too low. That missed our marks, but beat predicting no change between like cases. Against 36 measured valence offsets at insulators, HSE06 was 0.73 eV off on average (36% of their size), mostly too low. That missed our marks, but beat predicting no change between like cases. HSE06's isotropic hyperfine couplings were a median of 22% from 9 measured ones. That missed our marks, but beat predicting no change between like cases. For HfO₂/SiO₂ on Si(001) (model 2), the HSE06 barrier for holes from Si into amorphous SiO₂, as a mean over its interfaces, is 0.63 eV (14%) under the median of 4 laboratories' measurements. For HfO₂/SiO₂ on Si(001) (model 2), the HSE06 barrier for holes from amorphous HfO₂ into amorphous SiO₂, as a mean over its interfaces, is 0.32 eV (32%) under the median of 2 laboratories' measurements. For HfO₂/SiO₂ on Si(001) (model 2), the HSE06 barrier for electrons from the valence edge of Si into amorphous SiO₂, as a mean over its interfaces, is 0.60 eV (14%) under the median of 2 laboratories' measurements. On HfO₂/SiO₂ on Si(001) (model 2): The disorder of so small a cell leaves a built-in field of about 0.6 V/nm in the film, in HSE06, which shifts its levels with depth."], "members": [{"member": "2 F", "HSE06": 9.44, "HISS": 9.78, "r²SCAN": 9.93}, {"member": "2 H", "HSE06": 4.74, "HISS": 4.92, "r²SCAN": 4.93}, {"member": "F", "note": "At mid-gap HSE06 has the charge 0 when bare, and +1 with the passivant.", "HSE06": 4.3, "HISS": 4.55, "r²SCAN": 4.47}, {"member": "H", "note": "At mid-gap HSE06 has the charge 0 when bare, and +1 with the passivant.", "HSE06": 1.72, "HISS": 1.82, "r²SCAN": 1.8}, {"member": "NH", "note": "In HSE06's charge +1 the group has come apart, as H291 has left it. In HSE06's charge −1 the group has come apart, as H291 has left it. In HSE06's charge −2 the group has come apart, as H291 has left it.", "HSE06": 5.52, "HISS": 5.7, "r²SCAN": 5.65}], "agreement": {"margin": 0.05, "all methods": {"on_each_member's_sign": {"agree": 5, "disagree": 0}, "on_each_pair's_order": {"agree": 10, "disagree": 0}}, "HISS against HSE06": {"on_each_member's_sign": {"agree": 5, "disagree": 0}, "on_each_pair's_order": {"agree": 10, "disagree": 0}, "mean_difference": 0.21, "mean_absolute_difference_as_percent_of_the_mean_size": 4.1, "mean_absolute_difference_in_changes_between_members_as_percent_of_their_mean_size": 3.3}, "r²SCAN against HSE06": {"on_each_member's_sign": {"agree": 5, "disagree": 0}, "on_each_pair's_order": {"agree": 10, "disagree": 0}, "mean_difference": 0.212, "mean_absolute_difference_as_percent_of_the_mean_size": 4.1, "mean_absolute_difference_in_changes_between_members_as_percent_of_their_mean_size": 5.3}}}, {"quantity": "the energy that passivation takes up, in eV, with atoms exchanged with their elements and the Fermi level at mid-gap in Si", "methods_and_checks": ["Plane-wave PAW DFT, with waves that fade out about a cutoff of 510 eV and end at 561, the one k-point (¼, ¼, ¼) and 0.01 eV of Gaussian smearing. The meta-GGA r²SCAN and the screened hybrid HSE06 each relaxed all the atoms, at a fixed lattice. The learned potential PET-MAD proposed the forms. Each defect is in its lowest held charge, and a group such as OH is whole unless a note says otherwise. A layer's band edges are calculated apart, in the same functional on a k-mesh, and lined up by the potential at its inner atoms. They are the bulk material's, and lack a thin layer's confinement, though a monolayer's are those of the lone sheet. A crystal's have r²SCAN's shift from spin–orbit coupling, which nothing else has, and a glass's lie in the tails of its bands. Against 10 measured activation energies of H₂'s reaction with dangling bonds and of the H's loss, with zero-point terms, HSE06 was 0.35 eV off on average (16% of their size). That missed our marks, but beat predicting no change between like cases. The others' mean misses were: HISS 0.36 eV (17%), r²SCAN 0.39 eV (18%). At the Si and Ge of a channel, its barriers counted from H₂ in the gas were on average 0.33 eV too low (21%), and its energies to free an H atom 0.48 eV too high (18%). Some of the measured barriers count from H₂ dissolved in the oxide, which could move that first error by 0.1 eV (6%) either way. Those are all in Si, SiGe, SiC or SiO₂, and no other material's, passivant's or step's energy was checked. r²SCAN's anharmonic X–H stretches were on average 2.6% from 12 measured ones, some of them on free surfaces. That failed our check, as it did no better between like cases than predicting no change. Against 10 measured levels of dangling bonds at Si and SiC under SiO₂, HSE06 was 0.58 eV off on average (28% of the gap). That failed our check, as it did no better between like cases than predicting no change. On Si its +1/0 levels were on average 0.31 eV too low (28%), and its 0/−1 levels 0.13 eV too high (12%). On SiC those of a C adatom over a second-layer C, which may not be the measured centre, were 2.01 eV too high (62%). Against 46 measured levels of main-group defects in bulk crystals, placed in the middle of such stacks' channels, HSE06 gave a value for 43, and was 0.13 eV off on average (7% of the gap). That missed our marks, but beat predicting no change between like cases. Against 24 measured levels of transition metals placed likewise, HSE06 was 0.18 eV off on average (13% of the gap). That passed our check. Against 9 measured levels in insulators, which are less surely assigned, HSE06 gave a value for 7, and was 0.54 eV off on average (8% of the insulator's calculated gap), mostly too low. That missed our marks, but beat predicting no change between like cases. Against 36 measured valence offsets at insulators, HSE06 was 0.73 eV off on average (36% of their size), mostly too low. That missed our marks, but beat predicting no change between like cases. HSE06's isotropic hyperfine couplings were a median of 22% from 9 measured ones. That missed our marks, but beat predicting no change between like cases. For HfO₂/SiO₂ on Si(001) (model 2), the HSE06 barrier for holes from Si into amorphous SiO₂, as a mean over its interfaces, is 0.63 eV (14%) under the median of 4 laboratories' measurements. For HfO₂/SiO₂ on Si(001) (model 2), the HSE06 barrier for holes from amorphous HfO₂ into amorphous SiO₂, as a mean over its interfaces, is 0.32 eV (32%) under the median of 2 laboratories' measurements. For HfO₂/SiO₂ on Si(001) (model 2), the HSE06 barrier for electrons from the valence edge of Si into amorphous SiO₂, as a mean over its interfaces, is 0.60 eV (14%) under the median of 2 laboratories' measurements. On HfO₂/SiO₂ on Si(001) (model 2): The disorder of so small a cell leaves a built-in field of about 0.6 V/nm in the film, in HSE06, which shifts its levels with depth."], "members": [{"member": "2 F", "HSE06": -7.88, "HISS": -8.48, "r²SCAN": -8.21}, {"member": "2 H", "HSE06": -0.21, "HISS": -0.4, "r²SCAN": -0.26}, {"member": "F", "note": "At mid-gap HSE06 has the charge 0 when bare, and +1 with the passivant.", "HSE06": -3.52, "HISS": -3.9, "r²SCAN": -3.61}, {"member": "H", "note": "At mid-gap HSE06 has the charge 0 when bare, and +1 with the passivant.", "HSE06": 0.54, "HISS": 0.45, "r²SCAN": 0.53}, {"member": "NH", "note": "In HSE06's charge +1 the group has come apart, as H291 has left it. In HSE06's charge −1 the group has come apart, as H291 has left it. In HSE06's charge −2 the group has come apart, as H291 has left it.", "HSE06": -2.05, "HISS": -2.4, "r²SCAN": -2.19}], "agreement": {"margin": 0.05, "all methods": {"on_each_member's_sign": {"agree": 5, "disagree": 0}, "on_each_pair's_order": {"agree": 10, "disagree": 0}}, "HISS against HSE06": {"on_each_member's_sign": {"agree": 5, "disagree": 0}, "on_each_pair's_order": {"agree": 10, "disagree": 0}, "mean_difference": -0.322, "mean_absolute_difference_as_percent_of_the_mean_size": 11.3, "mean_absolute_difference_in_changes_between_members_as_percent_of_their_mean_size": 6.0}, "r²SCAN against HSE06": {"on_each_member's_sign": {"agree": 5, "disagree": 0}, "on_each_pair's_order": {"agree": 10, "disagree": 0}, "mean_difference": -0.124, "mean_absolute_difference_as_percent_of_the_mean_size": 4.4, "mean_absolute_difference_in_changes_between_members_as_percent_of_their_mean_size": 3.6}}}, {"quantity": "the level +2/+1 with the passivant, in eV over the valence edge of Si", "methods_and_checks": ["Plane-wave PAW DFT, with waves that fade out about a cutoff of 510 eV and end at 561, the one k-point (¼, ¼, ¼) and 0.01 eV of Gaussian smearing. The meta-GGA r²SCAN and the screened hybrid HSE06 each relaxed all the atoms, at a fixed lattice. The learned potential PET-MAD proposed the forms. Each defect is in its lowest held charge, and a group such as OH is whole unless a note says otherwise. A layer's band edges are calculated apart, in the same functional on a k-mesh, and lined up by the potential at its inner atoms. They are the bulk material's, and lack a thin layer's confinement, though a monolayer's are those of the lone sheet. A crystal's have r²SCAN's shift from spin–orbit coupling, which nothing else has, and a glass's lie in the tails of its bands. Against 10 measured activation energies of H₂'s reaction with dangling bonds and of the H's loss, with zero-point terms, HSE06 was 0.35 eV off on average (16% of their size). That missed our marks, but beat predicting no change between like cases. The others' mean misses were: HISS 0.36 eV (17%), r²SCAN 0.39 eV (18%). At the Si and Ge of a channel, its barriers counted from H₂ in the gas were on average 0.33 eV too low (21%), and its energies to free an H atom 0.48 eV too high (18%). Some of the measured barriers count from H₂ dissolved in the oxide, which could move that first error by 0.1 eV (6%) either way. Those are all in Si, SiGe, SiC or SiO₂, and no other material's, passivant's or step's energy was checked. r²SCAN's anharmonic X–H stretches were on average 2.6% from 12 measured ones, some of them on free surfaces. That failed our check, as it did no better between like cases than predicting no change. Against 10 measured levels of dangling bonds at Si and SiC under SiO₂, HSE06 was 0.58 eV off on average (28% of the gap). That failed our check, as it did no better between like cases than predicting no change. On Si its +1/0 levels were on average 0.31 eV too low (28%), and its 0/−1 levels 0.13 eV too high (12%). On SiC those of a C adatom over a second-layer C, which may not be the measured centre, were 2.01 eV too high (62%). Against 46 measured levels of main-group defects in bulk crystals, placed in the middle of such stacks' channels, HSE06 gave a value for 43, and was 0.13 eV off on average (7% of the gap). That missed our marks, but beat predicting no change between like cases. Against 24 measured levels of transition metals placed likewise, HSE06 was 0.18 eV off on average (13% of the gap). That passed our check. Against 9 measured levels in insulators, which are less surely assigned, HSE06 gave a value for 7, and was 0.54 eV off on average (8% of the insulator's calculated gap), mostly too low. That missed our marks, but beat predicting no change between like cases. Against 36 measured valence offsets at insulators, HSE06 was 0.73 eV off on average (36% of their size), mostly too low. That missed our marks, but beat predicting no change between like cases. HSE06's isotropic hyperfine couplings were a median of 22% from 9 measured ones. That missed our marks, but beat predicting no change between like cases. For HfO₂/SiO₂ on Si(001) (model 2), the HSE06 barrier for holes from Si into amorphous SiO₂, as a mean over its interfaces, is 0.63 eV (14%) under the median of 4 laboratories' measurements. For HfO₂/SiO₂ on Si(001) (model 2), the HSE06 barrier for holes from amorphous HfO₂ into amorphous SiO₂, as a mean over its interfaces, is 0.32 eV (32%) under the median of 2 laboratories' measurements. For HfO₂/SiO₂ on Si(001) (model 2), the HSE06 barrier for electrons from the valence edge of Si into amorphous SiO₂, as a mean over its interfaces, is 0.60 eV (14%) under the median of 2 laboratories' measurements. On HfO₂/SiO₂ on Si(001) (model 2): The disorder of so small a cell leaves a built-in field of about 0.6 V/nm in the film, in HSE06, which shifts its levels with depth."], "members": [{"member": "2 F", "note": "In HSE06 these two charges are never the lowest together.", "HSE06": 0.45, "HISS": 0.62, "TASK": 0.09, "r²SCAN": 0.11}, {"member": "2 H", "note": "In HSE06 these two charges are never the lowest together.", "HSE06": 0.51, "HISS": 0.62, "TASK": 0.26, "r²SCAN": 0.21}], "agreement": {"margin": 0.05, "HISS against HSE06": {"on_each_member's_sign": {"agree": 2, "disagree": 0}, "on_each_pair's_order": {"agree": 0, "disagree": 0, "too_close_to_tell": 1}, "mean_difference": 0.14, "mean_absolute_difference_as_percent_of_the_mean_size": 29.2, "mean_absolute_difference_in_changes_between_members_as_percent_of_their_mean_size": 100.0}, "TASK against HSE06": {"on_each_member's_sign": {"agree": 2, "disagree": 0}, "on_each_pair's_order": {"agree": 1, "disagree": 0}, "mean_difference": -0.305, "mean_absolute_difference_as_percent_of_the_mean_size": 63.5, "mean_absolute_difference_in_changes_between_members_as_percent_of_their_mean_size": 183.3}, "r²SCAN against HSE06": {"on_each_member's_sign": {"agree": 2, "disagree": 0}, "on_each_pair's_order": {"agree": 1, "disagree": 0}, "mean_difference": -0.32, "mean_absolute_difference_as_percent_of_the_mean_size": 66.7, "mean_absolute_difference_in_changes_between_members_as_percent_of_their_mean_size": 66.7}}}, {"quantity": "the level +2/0 with the passivant, in eV over the valence edge of Si", "methods_and_checks": ["Plane-wave PAW DFT, with waves that fade out about a cutoff of 510 eV and end at 561, the one k-point (¼, ¼, ¼) and 0.01 eV of Gaussian smearing. The meta-GGA r²SCAN and the screened hybrid HSE06 each relaxed all the atoms, at a fixed lattice. The learned potential PET-MAD proposed the forms. Each defect is in its lowest held charge, and a group such as OH is whole unless a note says otherwise. A layer's band edges are calculated apart, in the same functional on a k-mesh, and lined up by the potential at its inner atoms. They are the bulk material's, and lack a thin layer's confinement, though a monolayer's are those of the lone sheet. A crystal's have r²SCAN's shift from spin–orbit coupling, which nothing else has, and a glass's lie in the tails of its bands. Against 10 measured activation energies of H₂'s reaction with dangling bonds and of the H's loss, with zero-point terms, HSE06 was 0.35 eV off on average (16% of their size). That missed our marks, but beat predicting no change between like cases. The others' mean misses were: HISS 0.36 eV (17%), r²SCAN 0.39 eV (18%). At the Si and Ge of a channel, its barriers counted from H₂ in the gas were on average 0.33 eV too low (21%), and its energies to free an H atom 0.48 eV too high (18%). Some of the measured barriers count from H₂ dissolved in the oxide, which could move that first error by 0.1 eV (6%) either way. Those are all in Si, SiGe, SiC or SiO₂, and no other material's, passivant's or step's energy was checked. r²SCAN's anharmonic X–H stretches were on average 2.6% from 12 measured ones, some of them on free surfaces. That failed our check, as it did no better between like cases than predicting no change. Against 10 measured levels of dangling bonds at Si and SiC under SiO₂, HSE06 was 0.58 eV off on average (28% of the gap). That failed our check, as it did no better between like cases than predicting no change. On Si its +1/0 levels were on average 0.31 eV too low (28%), and its 0/−1 levels 0.13 eV too high (12%). On SiC those of a C adatom over a second-layer C, which may not be the measured centre, were 2.01 eV too high (62%). Against 46 measured levels of main-group defects in bulk crystals, placed in the middle of such stacks' channels, HSE06 gave a value for 43, and was 0.13 eV off on average (7% of the gap). That missed our marks, but beat predicting no change between like cases. Against 24 measured levels of transition metals placed likewise, HSE06 was 0.18 eV off on average (13% of the gap). That passed our check. Against 9 measured levels in insulators, which are less surely assigned, HSE06 gave a value for 7, and was 0.54 eV off on average (8% of the insulator's calculated gap), mostly too low. That missed our marks, but beat predicting no change between like cases. Against 36 measured valence offsets at insulators, HSE06 was 0.73 eV off on average (36% of their size), mostly too low. That missed our marks, but beat predicting no change between like cases. HSE06's isotropic hyperfine couplings were a median of 22% from 9 measured ones. That missed our marks, but beat predicting no change between like cases. For HfO₂/SiO₂ on Si(001) (model 2), the HSE06 barrier for holes from Si into amorphous SiO₂, as a mean over its interfaces, is 0.63 eV (14%) under the median of 4 laboratories' measurements. For HfO₂/SiO₂ on Si(001) (model 2), the HSE06 barrier for holes from amorphous HfO₂ into amorphous SiO₂, as a mean over its interfaces, is 0.32 eV (32%) under the median of 2 laboratories' measurements. For HfO₂/SiO₂ on Si(001) (model 2), the HSE06 barrier for electrons from the valence edge of Si into amorphous SiO₂, as a mean over its interfaces, is 0.60 eV (14%) under the median of 2 laboratories' measurements. On HfO₂/SiO₂ on Si(001) (model 2): The disorder of so small a cell leaves a built-in field of about 0.6 V/nm in the film, in HSE06, which shifts its levels with depth."], "members": [{"member": "2 F", "HSE06": -0.19, "HISS": -0.03, "TASK": -0.38, "r²SCAN": -0.42}, {"member": "2 H", "HSE06": -0.38, "HISS": -0.28, "TASK": -0.58, "r²SCAN": -0.57}], "agreement": {"margin": 0.05, "HISS against HSE06": {"on_each_member's_sign": {"agree": 1, "disagree": 0, "too_close_to_tell": 1}, "on_each_pair's_order": {"agree": 1, "disagree": 0}, "mean_difference": 0.13, "mean_absolute_difference_as_percent_of_the_mean_size": 45.6, "mean_absolute_difference_in_changes_between_members_as_percent_of_their_mean_size": 31.6}, "TASK against HSE06": {"on_each_member's_sign": {"agree": 2, "disagree": 0}, "on_each_pair's_order": {"agree": 1, "disagree": 0}, "mean_difference": -0.195, "mean_absolute_difference_as_percent_of_the_mean_size": 68.4, "mean_absolute_difference_in_changes_between_members_as_percent_of_their_mean_size": 5.3}, "r²SCAN against HSE06": {"on_each_member's_sign": {"agree": 2, "disagree": 0}, "on_each_pair's_order": {"agree": 1, "disagree": 0}, "mean_difference": -0.21, "mean_absolute_difference_as_percent_of_the_mean_size": 73.7, "mean_absolute_difference_in_changes_between_members_as_percent_of_their_mean_size": 21.1}}}, {"quantity": "the level +1/0 with the passivant, in eV over the valence edge of Si", "methods_and_checks": ["Plane-wave PAW DFT, with waves that fade out about a cutoff of 510 eV and end at 561, the one k-point (¼, ¼, ¼) and 0.01 eV of Gaussian smearing. The meta-GGA r²SCAN and the screened hybrid HSE06 each relaxed all the atoms, at a fixed lattice. The learned potential PET-MAD proposed the forms. Each defect is in its lowest held charge, and a group such as OH is whole unless a note says otherwise. A layer's band edges are calculated apart, in the same functional on a k-mesh, and lined up by the potential at its inner atoms. They are the bulk material's, and lack a thin layer's confinement, though a monolayer's are those of the lone sheet. A crystal's have r²SCAN's shift from spin–orbit coupling, which nothing else has, and a glass's lie in the tails of its bands. Against 10 measured activation energies of H₂'s reaction with dangling bonds and of the H's loss, with zero-point terms, HSE06 was 0.35 eV off on average (16% of their size). That missed our marks, but beat predicting no change between like cases. The others' mean misses were: HISS 0.36 eV (17%), r²SCAN 0.39 eV (18%). At the Si and Ge of a channel, its barriers counted from H₂ in the gas were on average 0.33 eV too low (21%), and its energies to free an H atom 0.48 eV too high (18%). Some of the measured barriers count from H₂ dissolved in the oxide, which could move that first error by 0.1 eV (6%) either way. Those are all in Si, SiGe, SiC or SiO₂, and no other material's, passivant's or step's energy was checked. r²SCAN's anharmonic X–H stretches were on average 2.6% from 12 measured ones, some of them on free surfaces. That failed our check, as it did no better between like cases than predicting no change. Against 10 measured levels of dangling bonds at Si and SiC under SiO₂, HSE06 was 0.58 eV off on average (28% of the gap). That failed our check, as it did no better between like cases than predicting no change. On Si its +1/0 levels were on average 0.31 eV too low (28%), and its 0/−1 levels 0.13 eV too high (12%). On SiC those of a C adatom over a second-layer C, which may not be the measured centre, were 2.01 eV too high (62%). Against 46 measured levels of main-group defects in bulk crystals, placed in the middle of such stacks' channels, HSE06 gave a value for 43, and was 0.13 eV off on average (7% of the gap). That missed our marks, but beat predicting no change between like cases. Against 24 measured levels of transition metals placed likewise, HSE06 was 0.18 eV off on average (13% of the gap). That passed our check. Against 9 measured levels in insulators, which are less surely assigned, HSE06 gave a value for 7, and was 0.54 eV off on average (8% of the insulator's calculated gap), mostly too low. That missed our marks, but beat predicting no change between like cases. Against 36 measured valence offsets at insulators, HSE06 was 0.73 eV off on average (36% of their size), mostly too low. That missed our marks, but beat predicting no change between like cases. HSE06's isotropic hyperfine couplings were a median of 22% from 9 measured ones. That missed our marks, but beat predicting no change between like cases. For HfO₂/SiO₂ on Si(001) (model 2), the HSE06 barrier for holes from Si into amorphous SiO₂, as a mean over its interfaces, is 0.63 eV (14%) under the median of 4 laboratories' measurements. For HfO₂/SiO₂ on Si(001) (model 2), the HSE06 barrier for holes from amorphous HfO₂ into amorphous SiO₂, as a mean over its interfaces, is 0.32 eV (32%) under the median of 2 laboratories' measurements. For HfO₂/SiO₂ on Si(001) (model 2), the HSE06 barrier for electrons from the valence edge of Si into amorphous SiO₂, as a mean over its interfaces, is 0.60 eV (14%) under the median of 2 laboratories' measurements. On HfO₂/SiO₂ on Si(001) (model 2): The disorder of so small a cell leaves a built-in field of about 0.6 V/nm in the film, in HSE06, which shifts its levels with depth."], "members": [{"member": "2 F", "note": "In HSE06 these two charges are never the lowest together.", "HSE06": -0.82, "HISS": -0.68, "TASK": -0.84, "r²SCAN": -0.96}, {"member": "2 H", "note": "In HSE06 these two charges are never the lowest together.", "HSE06": -1.27, "HISS": -1.19, "TASK": -1.42, "r²SCAN": -1.36}, {"member": "F", "note": "In HSE06 these two charges are never the lowest together.", "HSE06": 1.03, "HISS": 1.25, "TASK": 0.88, "r²SCAN": 0.71}, {"member": "H", "note": "In HSE06 these two charges are never the lowest together.", "HSE06": 0.92, "HISS": 1.05, "TASK": 0.84, "r²SCAN": 0.65}, {"member": "NH", "note": "In HSE06's charge +1 the group has come apart, as H291 has left it. In HSE06's charge −1 the group has come apart, as H291 has left it. In HSE06's charge −2 the group has come apart, as H291 has left it.", "HSE06": -1.71, "HISS": -1.8, "TASK": -1.59, "r²SCAN": -1.52}], "agreement": {"margin": 0.05, "HISS against HSE06": {"on_each_member's_sign": {"agree": 5, "disagree": 0}, "on_each_pair's_order": {"agree": 10, "disagree": 0}, "mean_difference": 0.096, "mean_absolute_difference_as_percent_of_the_mean_size": 11.5, "mean_absolute_difference_in_changes_between_members_as_percent_of_their_mean_size": 8.9}, "TASK against HSE06": {"on_each_member's_sign": {"agree": 5, "disagree": 0}, "on_each_pair's_order": {"agree": 9, "disagree": 0, "too_close_to_tell": 1}, "mean_difference": -0.056, "mean_absolute_difference_as_percent_of_the_mean_size": 9.0, "mean_absolute_difference_in_changes_between_members_as_percent_of_their_mean_size": 8.7}, "r²SCAN against HSE06": {"on_each_member's_sign": {"agree": 5, "disagree": 0}, "on_each_pair's_order": {"agree": 10, "disagree": 0}, "mean_difference": -0.126, "mean_absolute_difference_as_percent_of_the_mean_size": 17.6, "mean_absolute_difference_in_changes_between_members_as_percent_of_their_mean_size": 15.6}}}, {"quantity": "the level +1/−1 with the passivant, in eV over the valence edge of Si", "methods_and_checks": ["Plane-wave PAW DFT, with waves that fade out about a cutoff of 510 eV and end at 561, the one k-point (¼, ¼, ¼) and 0.01 eV of Gaussian smearing. The meta-GGA r²SCAN and the screened hybrid HSE06 each relaxed all the atoms, at a fixed lattice. The learned potential PET-MAD proposed the forms. Each defect is in its lowest held charge, and a group such as OH is whole unless a note says otherwise. A layer's band edges are calculated apart, in the same functional on a k-mesh, and lined up by the potential at its inner atoms. They are the bulk material's, and lack a thin layer's confinement, though a monolayer's are those of the lone sheet. A crystal's have r²SCAN's shift from spin–orbit coupling, which nothing else has, and a glass's lie in the tails of its bands. Against 10 measured activation energies of H₂'s reaction with dangling bonds and of the H's loss, with zero-point terms, HSE06 was 0.35 eV off on average (16% of their size). That missed our marks, but beat predicting no change between like cases. The others' mean misses were: HISS 0.36 eV (17%), r²SCAN 0.39 eV (18%). At the Si and Ge of a channel, its barriers counted from H₂ in the gas were on average 0.33 eV too low (21%), and its energies to free an H atom 0.48 eV too high (18%). Some of the measured barriers count from H₂ dissolved in the oxide, which could move that first error by 0.1 eV (6%) either way. Those are all in Si, SiGe, SiC or SiO₂, and no other material's, passivant's or step's energy was checked. r²SCAN's anharmonic X–H stretches were on average 2.6% from 12 measured ones, some of them on free surfaces. That failed our check, as it did no better between like cases than predicting no change. Against 10 measured levels of dangling bonds at Si and SiC under SiO₂, HSE06 was 0.58 eV off on average (28% of the gap). That failed our check, as it did no better between like cases than predicting no change. On Si its +1/0 levels were on average 0.31 eV too low (28%), and its 0/−1 levels 0.13 eV too high (12%). On SiC those of a C adatom over a second-layer C, which may not be the measured centre, were 2.01 eV too high (62%). Against 46 measured levels of main-group defects in bulk crystals, placed in the middle of such stacks' channels, HSE06 gave a value for 43, and was 0.13 eV off on average (7% of the gap). That missed our marks, but beat predicting no change between like cases. Against 24 measured levels of transition metals placed likewise, HSE06 was 0.18 eV off on average (13% of the gap). That passed our check. Against 9 measured levels in insulators, which are less surely assigned, HSE06 gave a value for 7, and was 0.54 eV off on average (8% of the insulator's calculated gap), mostly too low. That missed our marks, but beat predicting no change between like cases. Against 36 measured valence offsets at insulators, HSE06 was 0.73 eV off on average (36% of their size), mostly too low. That missed our marks, but beat predicting no change between like cases. HSE06's isotropic hyperfine couplings were a median of 22% from 9 measured ones. That missed our marks, but beat predicting no change between like cases. For HfO₂/SiO₂ on Si(001) (model 2), the HSE06 barrier for holes from Si into amorphous SiO₂, as a mean over its interfaces, is 0.63 eV (14%) under the median of 4 laboratories' measurements. For HfO₂/SiO₂ on Si(001) (model 2), the HSE06 barrier for holes from amorphous HfO₂ into amorphous SiO₂, as a mean over its interfaces, is 0.32 eV (32%) under the median of 2 laboratories' measurements. For HfO₂/SiO₂ on Si(001) (model 2), the HSE06 barrier for electrons from the valence edge of Si into amorphous SiO₂, as a mean over its interfaces, is 0.60 eV (14%) under the median of 2 laboratories' measurements. On HfO₂/SiO₂ on Si(001) (model 2): The disorder of so small a cell leaves a built-in field of about 0.6 V/nm in the film, in HSE06, which shifts its levels with depth."], "members": [{"member": "F", "HSE06": 0.82, "HISS": 1.13, "TASK": 0.43, "r²SCAN": 0.56}, {"member": "H", "HSE06": 0.85, "HISS": 1.12, "TASK": 0.59, "r²SCAN": 0.6}], "agreement": {"margin": 0.05, "HISS against HSE06": {"on_each_member's_sign": {"agree": 2, "disagree": 0}, "on_each_pair's_order": {"agree": 0, "disagree": 0, "too_close_to_tell": 1}, "mean_difference": 0.29, "mean_absolute_difference_as_percent_of_the_mean_size": 34.7, "mean_absolute_difference_in_changes_between_members_as_percent_of_their_mean_size": null}, "TASK against HSE06": {"on_each_member's_sign": {"agree": 2, "disagree": 0}, "on_each_pair's_order": {"agree": 0, "disagree": 0, "too_close_to_tell": 1}, "mean_difference": -0.325, "mean_absolute_difference_as_percent_of_the_mean_size": 38.9, "mean_absolute_difference_in_changes_between_members_as_percent_of_their_mean_size": null}, "r²SCAN against HSE06": {"on_each_member's_sign": {"agree": 2, "disagree": 0}, "on_each_pair's_order": {"agree": 0, "disagree": 0, "too_close_to_tell": 1}, "mean_difference": -0.255, "mean_absolute_difference_as_percent_of_the_mean_size": 30.5, "mean_absolute_difference_in_changes_between_members_as_percent_of_their_mean_size": null}}}, {"quantity": "the level 0/−1 with the passivant, in eV over the valence edge of Si", "methods_and_checks": ["Plane-wave PAW DFT, with waves that fade out about a cutoff of 510 eV and end at 561, the one k-point (¼, ¼, ¼) and 0.01 eV of Gaussian smearing. The meta-GGA r²SCAN and the screened hybrid HSE06 each relaxed all the atoms, at a fixed lattice. The learned potential PET-MAD proposed the forms. Each defect is in its lowest held charge, and a group such as OH is whole unless a note says otherwise. A layer's band edges are calculated apart, in the same functional on a k-mesh, and lined up by the potential at its inner atoms. They are the bulk material's, and lack a thin layer's confinement, though a monolayer's are those of the lone sheet. A crystal's have r²SCAN's shift from spin–orbit coupling, which nothing else has, and a glass's lie in the tails of its bands. Against 10 measured activation energies of H₂'s reaction with dangling bonds and of the H's loss, with zero-point terms, HSE06 was 0.35 eV off on average (16% of their size). That missed our marks, but beat predicting no change between like cases. The others' mean misses were: HISS 0.36 eV (17%), r²SCAN 0.39 eV (18%). At the Si and Ge of a channel, its barriers counted from H₂ in the gas were on average 0.33 eV too low (21%), and its energies to free an H atom 0.48 eV too high (18%). Some of the measured barriers count from H₂ dissolved in the oxide, which could move that first error by 0.1 eV (6%) either way. Those are all in Si, SiGe, SiC or SiO₂, and no other material's, passivant's or step's energy was checked. r²SCAN's anharmonic X–H stretches were on average 2.6% from 12 measured ones, some of them on free surfaces. That failed our check, as it did no better between like cases than predicting no change. Against 10 measured levels of dangling bonds at Si and SiC under SiO₂, HSE06 was 0.58 eV off on average (28% of the gap). That failed our check, as it did no better between like cases than predicting no change. On Si its +1/0 levels were on average 0.31 eV too low (28%), and its 0/−1 levels 0.13 eV too high (12%). On SiC those of a C adatom over a second-layer C, which may not be the measured centre, were 2.01 eV too high (62%). Against 46 measured levels of main-group defects in bulk crystals, placed in the middle of such stacks' channels, HSE06 gave a value for 43, and was 0.13 eV off on average (7% of the gap). That missed our marks, but beat predicting no change between like cases. Against 24 measured levels of transition metals placed likewise, HSE06 was 0.18 eV off on average (13% of the gap). That passed our check. Against 9 measured levels in insulators, which are less surely assigned, HSE06 gave a value for 7, and was 0.54 eV off on average (8% of the insulator's calculated gap), mostly too low. That missed our marks, but beat predicting no change between like cases. Against 36 measured valence offsets at insulators, HSE06 was 0.73 eV off on average (36% of their size), mostly too low. That missed our marks, but beat predicting no change between like cases. HSE06's isotropic hyperfine couplings were a median of 22% from 9 measured ones. That missed our marks, but beat predicting no change between like cases. For HfO₂/SiO₂ on Si(001) (model 2), the HSE06 barrier for holes from Si into amorphous SiO₂, as a mean over its interfaces, is 0.63 eV (14%) under the median of 4 laboratories' measurements. For HfO₂/SiO₂ on Si(001) (model 2), the HSE06 barrier for holes from amorphous HfO₂ into amorphous SiO₂, as a mean over its interfaces, is 0.32 eV (32%) under the median of 2 laboratories' measurements. For HfO₂/SiO₂ on Si(001) (model 2), the HSE06 barrier for electrons from the valence edge of Si into amorphous SiO₂, as a mean over its interfaces, is 0.60 eV (14%) under the median of 2 laboratories' measurements. On HfO₂/SiO₂ on Si(001) (model 2): The disorder of so small a cell leaves a built-in field of about 0.6 V/nm in the film, in HSE06, which shifts its levels with depth."], "members": [{"member": "F", "note": "In HSE06 these two charges are never the lowest together.", "HSE06": 0.61, "HISS": 1.01, "TASK": -0.03, "r²SCAN": 0.41}, {"member": "H", "note": "In HSE06 these two charges are never the lowest together.", "HSE06": 0.79, "HISS": 1.2, "TASK": 0.33, "r²SCAN": 0.56}, {"member": "NH", "note": "In HSE06 these two charges are never the lowest together. In HSE06's charge +1 the group has come apart, as H291 has left it. In HSE06's charge −1 the group has come apart, as H291 has left it. In HSE06's charge −2 the group has come apart, as H291 has left it.", "HSE06": 2.86, "HISS": 3.13, "TASK": 2.69, "r²SCAN": 2.38}], "agreement": {"margin": 0.05, "HISS against HSE06": {"on_each_member's_sign": {"agree": 3, "disagree": 0}, "on_each_pair's_order": {"agree": 3, "disagree": 0}, "mean_difference": 0.36, "mean_absolute_difference_as_percent_of_the_mean_size": 25.4, "mean_absolute_difference_in_changes_between_members_as_percent_of_their_mean_size": 6.2}, "TASK against HSE06": {"on_each_member's_sign": {"agree": 2, "disagree": 0, "too_close_to_tell": 1}, "on_each_pair's_order": {"agree": 3, "disagree": 0}, "mean_difference": -0.423, "mean_absolute_difference_as_percent_of_the_mean_size": 29.8, "mean_absolute_difference_in_changes_between_members_as_percent_of_their_mean_size": 20.9}, "r²SCAN against HSE06": {"on_each_member's_sign": {"agree": 3, "disagree": 0}, "on_each_pair's_order": {"agree": 3, "disagree": 0}, "mean_difference": -0.303, "mean_absolute_difference_as_percent_of_the_mean_size": 21.4, "mean_absolute_difference_in_changes_between_members_as_percent_of_their_mean_size": 12.4}}}]}